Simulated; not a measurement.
{"material": "amorphous SiO₂/largely crystalline HfO₂ with an oxide layer of 75% Zr and 25% Nd", "family": "dipole layers between amorphous silica and largely crystalline hafnia", "design": {"dopant": "Zr", "codopant": "Nd", "share": 25}, "added_cations_1e14_per_cm2": {"Nd": 1.81, "Zr": 5.44}, "method": "Learned potentials made this structure. NEP89 quenched the two films, and PET-MAD relaxed them, and then, with every mass set to 25 u, melted the middle of the stack at 5000 K, held it at 3200 K for 4.5 ps, cooled it to 1400 K in 9 ps and then to 100 K, and relaxed it. r²SCAN in our DFT code at 500 eV (PAW, Γ point, dipole correction) then relaxed it for up to 12 steps, towards 0.12 eV/Å. Atoms tagged 0 stayed where the potentials put them, and those tagged 2 moved as one body. The undoped stacks' and crystalline oxides' values were calculated beforehand in our DFT code, with the same PAW files. A threshold shift is the vacuum step of a blank, which is the same stack with a layer of HfO₂, less this stack's. The learned potential is poor for open 4f shells, so it melted La in place of Nd, and only the DFT relaxation tells the two apart. There Nd is trivalent, with its 4f electrons held in the core, so their levels are left out of the gap.", "check_against_measurements": "This method missed its check: for six elements, differences between mean shifts were 0.32 V off, where 0.25 was allowed and predicting no change gives 0.44. That supports a large change's direction, and not its size. The other quantities are unchecked. No measured shift was compared for Nd. No measured shift was compared for Zr.", "limits": "There is no silicon channel, gate metal or fixed charge, and the layer was put at the interface by hand. The potentials have no explicit long-range electrostatics. PET-MAD's energies favour large dipoles more than r²SCAN's do, so it probably exaggerates differences between layers. The slab's free faces can set its gap. The melt's height is fixed by an assumed volume for each oxide, which the added thickness mostly repeats.", "note": "This is one small glass. Its step scatters from glass to glass by 0.6 to 1.2 V, depending on the layer, so only the mean of many is a prediction. A state's shares are as our DFT code divides it among the atoms, and another division would give other shares.", "caution": "Some of these results are doubtful; see the notes after them.", "zero_of_the_shifts": "The blank only adds HfO₂ to HfO₂, which should shift nothing, yet its vacuum step lies 0.26 ± 0.05 V from that of the stack with no layer, for an unknown cause. So the zero of these shifts is unsure by about that much, and those from the blank were mostly more negative than the measured ones. This layer's mean shift is negative from the blank and positive from the stack with no layer, so the calculation doesn't show which way it moves a threshold.", "threshold_shift_of_all_cells_V": {"mean": -0.208, "standard_error": 0.073, "cells": 128, "mean_from_the_stack_with_no_layer": 0.056}, "r2SCAN": {"vacuum_step_hafnia_less_silica_eV": -1.977, "slab_gap_eV": 4.484, "highest_filled_state_shares": {"Si": 0.02, "O": 0.95, "Hf": 0.0, "Zr": 0.02, "Nd": 0.0}, "lowest_empty_state_shares": {"Si": 0.0, "O": 0.42, "Hf": 0.46, "Zr": 0.11, "Nd": 0.01}, "threshold_shift_V": 0.06, "largest_force_left_eV_per_angstrom": 0.078, "dopants": {"Nd": {"effective_coordination_number": 5.95, "oxygen_bond_angstrom": 2.421, "share_of_its_oxygens_on_Si": 0.45, "share_of_its_oxygens_on_Hf": 0.45}, "Zr": {"effective_coordination_number": 4.65, "oxygen_bond_angstrom": 2.051, "share_of_its_oxygens_on_Si": 0.38, "share_of_its_oxygens_on_Hf": 0.5}}, "Si_O_Si_bridges": 42, "oxygens_on_one_Si": 12, "O_O_bonds": 0}, "structure_from_the_learned_potentials": {"cell_angstrom": [10.5, 10.5, 29.0], "elements": "Si Si O O Si O Si O O O O O Si O O O Si O O O O Si O O Si O O O O O Si O O O O O O Si O O Si O O O Si O O O O O O Si O Si O O O Si O Si Si O Si Si Si Si Si O Si O Si O O O O Hf O Hf O O Hf O O Hf Hf Hf O Hf Hf O Hf O O O O O O O O Hf Hf O O O Hf Hf O Hf O O O O O Hf O O Hf Hf O O O Hf O O O O O Hf O O O Hf Hf O O O O Hf Hf Hf O O O O O Zr O Nd O O Zr O Zr Zr O O O O Nd Zr O O O O O O Zr", "tags": "11101100101010010100111100111001100011101110011100100000011110100000011022212222111112112111122221212221221222112112221111211121112221221121212111111111111111111111111", "positions_angstrom": [[8.711, 8.366, 11.078], [9.608, 4.041, 11.681], [9.444, 7.436, 9.966], [8.092, 8.083, 7.62], [0.134, 2.637, 9.003], [7.626, 9.158, 10.157], [3.524, 4.917, 7.645], [3.116, 3.634, 6.701], [2.921, 0.776, 10.349], [4.098, 6.416, 5.154], [4.583, 3.588, 11.46], [0.769, 2.7, 5.724], [3.842, 8.299, 13.146], [2.774, 8.664, 6.123], [2.64, 6.227, 7.286], [3.075, 9.348, 12.171], [5.498, 5.743, 5.786], [0.044, 3.743, 10.264], [1.29, 6.825, 5.198], [4.812, 10.078, 5.718], [3.435, 6.72, 13.056], [5.004, 4.414, 10.144], [7.4, 0.42, 12.044], [5.127, 2.818, 14.046], [6.309, 0.128, 5.912], [5.06, 5.32, 7.292], [2.873, 4.023, 13.375], [1.147, 0.762, 12.297], [3.666, 4.581, 9.234], [6.863, 2.955, 7.355], [2.055, 2.389, 6.68], [4.954, 1.814, 8.82], [10.068, 4.922, 12.984], [10.346, 6.828, 7.539], [1.585, 2.335, 8.239], [8.13, 5.674, 8.633], [9.748, 9.333, 11.785], [2.64, 0.401, 11.898], [3.612, 1.421, 12.764], [6.619, 6.899, 5.73], [6.879, 0.016, 10.567], [10.212, 1.238, 9.692], [5.878, 5.814, 10.387], [3.594, 10.123, 8.153], [2.75, 7.057, 5.892], [8.299, 4.817, 11.107], [6.406, 3.713, 9.58], [6.429, 6.454, 14.022], [6.418, 1.572, 5.152], [9.166, 7.465, 5.298], [7.441, 1.268, 9.665], [3.431, 10.082, 6.546], [10.021, 4.987, 5.787], [7.791, 7.989, 6.012], [2.642, 0.963, 6.182], [6.151, 4.342, 5.178], [6.517, 0.387, 7.497], [2.938, 5.535, 14.102], [7.88, 7.584, 12.231], [4.178, 0.504, 9.377], [4.056, 3.016, 12.856], [9.66, 3.036, 7.708], [7.302, 5.075, 9.894], [9.029, 7.041, 8.459], [10.364, 6.546, 5.928], [6.956, 3.012, 5.722], [6.589, 1.735, 8.382], [8.534, 3.008, 5.325], [9.867, 3.431, 6.133], [9.61, 2.196, 18.038], [6.858, 7.87, 13.447], [7.341, 9.453, 5.459], [6.037, 7.431, 23.841], [8.43, 9.18, 21.834], [3.23, 0.43, 23.789], [5.692, 3.932, 18.647], [5.708, 2.18, 22.03], [9.846, 0.426, 22.32], [6.037, 0.431, 23.842], [3.18, 9.181, 21.832], [0.375, 7.342, 18.376], [7.515, 8.919, 14.558], [9.655, 3.868, 20.118], [2.923, 2.171, 19.705], [0.374, 3.96, 18.372], [7.181, 9.18, 23.419], [4.296, 7.424, 20.16], [8.388, 2.117, 19.743], [4.595, 7.43, 22.315], [1.942, 8.938, 17.72], [2.959, 9.188, 19.72], [1.742, 2.438, 17.867], [4.384, 5.592, 18.328], [5.708, 5.68, 22.029], [3.179, 2.181, 21.832], [0.788, 0.427, 23.845], [3.179, 5.683, 21.833], [5.462, 7.479, 16.53], [8.478, 3.931, 23.794], [8.235, 5.738, 19.721], [1.933, 5.677, 23.42], [6.037, 3.931, 23.843], [0.458, 9.179, 22.032], [7.302, 9.522, 17.788], [7.182, 5.679, 23.42], [1.933, 2.178, 23.42], [9.602, 5.683, 18.281], [7.182, 2.179, 23.42], [0.787, 3.928, 23.848], [3.228, 3.93, 23.788], [9.636, 7.444, 20.126], [1.807, 3.907, 19.92], [8.429, 2.181, 21.835], [5.577, 7.309, 18.508], [4.521, 9.213, 18.323], [3.229, 7.43, 23.791], [9.845, 7.428, 22.32], [4.596, 3.931, 22.316], [4.336, 0.453, 20.142], [10.249, 3.925, 16.237], [7.067, 0.412, 19.943], [2.9, 5.658, 19.713], [0.457, 5.678, 22.033], [7.143, 7.559, 19.767], [1.834, 0.396, 19.472], [7.159, 3.95, 19.995], [0.457, 2.178, 22.035], [5.744, 0.49, 18.431], [4.414, 2.214, 18.278], [1.786, 7.477, 19.865], [0.789, 7.428, 23.844], [1.934, 9.177, 23.419], [9.845, 3.928, 22.321], [7.998, 4.86, 15.468], [8.478, 7.43, 23.794], [8.478, 0.429, 23.792], [5.051, 0.422, 16.32], [8.391, 9.298, 19.68], [4.597, 0.432, 22.317], [0.8, 0.496, 17.563], [5.708, 9.181, 22.029], [9.574, 0.461, 20.212], [8.429, 5.682, 21.835], [6.858, 5.655, 18.074], [9.227, 2.585, 12.264], [8.77, 9.108, 16.258], [1.511, 5.841, 14.757], [3.669, 2.715, 16.052], [7.845, 1.661, 15.212], [5.292, 10.278, 10.341], [9.815, 0.823, 11.566], [3.479, 8.759, 14.644], [3.562, 9.488, 16.417], [8.178, 3.05, 16.418], [9.768, 7.349, 16.097], [10.047, 0.032, 16.049], [5.841, 3.725, 16.571], [9.864, 9.18, 18.21], [6.248, 0.668, 14.023], [10.027, 5.464, 14.962], [1.598, 5.66, 18.069], [4.316, 3.894, 20.21], [5.457, 8.629, 12.96], [2.348, 0.572, 16.248], [7.03, 2.197, 18.126], [4.036, 5.227, 15.268], [6.005, 5.666, 15.776]]}, "structure_after_r2SCAN": {"cell_angstrom": [10.5, 10.5, 29.0], "elements": "Si Si O O Si O Si O O O O O Si O O O Si O O O O Si O O Si O O O O O Si O O O O O O Si O O Si O O O Si O O O O O O Si O Si O O O Si O Si Si O Si Si Si Si Si O Si O Si O O O O Hf O Hf O O Hf O O Hf Hf Hf O Hf Hf O Hf O O O O O O O O Hf Hf O O O Hf Hf O Hf O O O O O Hf O O Hf Hf O O O Hf O O O O O Hf O O O Hf Hf O O O O Hf Hf Hf O O O O O Zr O Nd O O Zr O Zr Zr O O O O Nd Zr O O O O O O Zr", "tags": "11101100101010010100111100111001100011101110011100100000011110100000011022212222111112112111122221212221221222112112221111211121112221221121212111111111111111111111111", "positions_angstrom": [[8.828, 8.389, 11.022], [9.7, 4.076, 11.609], [9.53, 7.424, 9.937], [8.092, 8.083, 7.62], [0.147, 2.648, 8.987], [7.757, 9.189, 10.097], [3.524, 4.917, 7.645], [3.116, 3.634, 6.701], [2.987, 0.711, 10.372], [4.098, 6.416, 5.154], [4.616, 3.486, 11.398], [0.769, 2.7, 5.724], [3.968, 8.186, 13.077], [2.774, 8.664, 6.123], [2.64, 6.227, 7.286], [3.162, 9.223, 12.122], [5.498, 5.743, 5.786], [0.095, 3.796, 10.194], [1.29, 6.825, 5.198], [4.812, 10.078, 5.718], [3.653, 6.582, 12.956], [5.027, 4.372, 10.118], [7.537, 0.417, 11.987], [5.356, 2.704, 13.935], [6.309, 0.128, 5.912], [5.06, 5.32, 7.292], [3.049, 3.861, 13.42], [1.287, 0.708, 12.366], [3.68, 4.562, 9.23], [6.863, 2.955, 7.355], [2.055, 2.389, 6.68], [4.961, 1.809, 8.828], [10.236, 5.006, 12.842], [10.346, 6.828, 7.539], [1.585, 2.335, 8.239], [8.13, 5.674, 8.633], [9.876, 9.33, 11.748], [2.754, 0.296, 11.912], [3.791, 1.271, 12.768], [6.619, 6.899, 5.73], [6.987, 0.028, 10.514], [10.26, 1.266, 9.74], [5.889, 5.771, 10.399], [3.594, 10.123, 8.153], [2.75, 7.057, 5.892], [8.33, 4.784, 11.097], [6.437, 3.687, 9.567], [6.583, 6.426, 13.914], [6.418, 1.572, 5.152], [9.166, 7.465, 5.298], [7.498, 1.294, 9.625], [3.431, 10.082, 6.546], [10.021, 4.987, 5.787], [7.791, 7.989, 6.012], [2.642, 0.963, 6.182], [6.151, 4.342, 5.178], [6.517, 0.387, 7.497], [3.156, 5.424, 14.044], [7.974, 7.586, 12.136], [4.229, 0.47, 9.374], [4.211, 2.875, 12.807], [9.66, 3.036, 7.708], [7.319, 5.053, 9.895], [9.029, 7.041, 8.459], [10.364, 6.546, 5.928], [6.956, 3.012, 5.722], [6.589, 1.735, 8.382], [8.534, 3.008, 5.325], [9.867, 3.431, 6.133], [9.93, 2.146, 17.862], [6.99, 7.86, 13.372], [7.341, 9.453, 5.459], [6.359, 7.415, 23.66], [8.751, 9.164, 21.653], [3.552, 0.414, 23.608], [6.002, 3.902, 18.494], [6.03, 2.165, 21.849], [10.168, 0.411, 22.138], [6.358, 0.415, 23.66], [3.502, 9.166, 21.651], [0.691, 7.335, 18.216], [7.69, 8.908, 14.453], [9.972, 3.849, 19.922], [3.224, 2.157, 19.528], [0.681, 3.951, 18.17], [7.503, 9.164, 23.238], [4.61, 7.407, 19.988], [8.713, 2.089, 19.565], [4.917, 7.415, 22.133], [2.24, 8.903, 17.569], [3.261, 9.174, 19.556], [2.059, 2.445, 17.667], [4.698, 5.567, 18.16], [6.03, 5.664, 21.848], [3.501, 2.166, 21.651], [1.11, 0.411, 23.664], [3.501, 5.668, 21.651], [5.717, 7.461, 16.382], [8.8, 3.916, 23.612], [8.55, 5.714, 19.534], [2.255, 5.662, 23.238], [6.359, 3.916, 23.662], [0.78, 9.163, 21.85], [7.596, 9.498, 17.626], [7.504, 5.664, 23.238], [2.254, 2.162, 23.238], [9.906, 5.68, 18.093], [7.504, 2.164, 23.239], [1.109, 3.913, 23.666], [3.55, 3.914, 23.606], [9.957, 7.427, 19.951], [2.118, 3.89, 19.738], [8.751, 2.166, 21.654], [5.888, 7.295, 18.35], [4.824, 9.193, 18.171], [3.551, 7.415, 23.609], [10.167, 7.412, 22.138], [4.918, 3.916, 22.134], [4.647, 0.433, 19.972], [10.476, 3.909, 16.084], [7.379, 0.381, 19.776], [3.209, 5.639, 19.534], [0.779, 5.663, 21.852], [7.468, 7.54, 19.59], [2.147, 0.386, 19.288], [7.476, 3.928, 19.828], [0.778, 2.163, 21.853], [6.053, 0.458, 18.267], [4.724, 2.183, 18.118], [2.099, 7.459, 19.705], [1.111, 7.412, 23.663], [2.256, 9.161, 23.237], [10.167, 3.912, 22.139], [8.23, 4.82, 15.3], [8.8, 7.415, 23.613], [8.8, 0.413, 23.611], [5.331, 0.381, 16.142], [8.705, 9.276, 19.501], [4.918, 0.416, 22.135], [1.094, 0.5, 17.375], [6.029, 9.165, 21.848], [9.894, 0.438, 20.034], [8.751, 5.667, 21.653], [7.157, 5.63, 17.911], [9.389, 2.628, 12.254], [9.054, 9.119, 16.075], [1.733, 5.783, 14.673], [3.99, 2.619, 15.927], [8.123, 1.537, 15.116], [5.395, 10.266, 10.304], [9.955, 0.834, 11.615], [3.549, 8.58, 14.58], [3.836, 9.422, 16.275], [8.448, 3.0, 16.247], [10.0, 7.352, 15.912], [10.387, -0.0, 15.861], [6.147, 3.658, 16.421], [10.159, 9.16, 18.021], [6.46, 0.614, 13.968], [10.24, 5.478, 14.819], [1.906, 5.653, 17.902], [4.628, 3.871, 20.037], [5.572, 8.624, 12.941], [2.67, 0.546, 16.106], [7.341, 2.166, 17.978], [4.273, 5.133, 15.195], [6.248, 5.615, 15.656]]}, "notes_on_the_results": {"known_limit": "Where our DFT code holds a lanthanide's 4f shell in the core, it uses pslibrary's PAW files with an added f projector. That projector was set by agreement with VASP, so a repeat in VASP isn't wholly independent. "}, "run_times": ["melt and quench of 2 cells with the learned potential PET-MAD, 64 runs (167 atoms): 2,151 to 5,577 s each on 4 vCPUs (AMD EPYC, Intel Xeon).", "r²SCAN relaxation in our DFT code, 128 runs (167 atoms): 138 to 775 s each on 16 vCPUs (AMD EPYC, Intel Xeon).", "HSE06 single point in our DFT code, 4 runs (167 atoms): 468 to 963 s each on 16 vCPUs (AMD EPYC, Intel Xeon)."]}